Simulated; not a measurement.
{"formula": "BiPO4", "space_group": "P2_1/c", "property": "point defect", "of": {"defect": "O vacancy", "site": ["O", "4e", 0.4072, 0.2042, 0.1155]}, "method": {"name": "HSE06 supercell at one k-point, with the atoms held where r²SCAN left them after a search in PBEsol, and corrected for its size", "program": "VASP 6.6.1, with our DFT code for the band gap and the permittivities, and pydefect 0.10.1 for the correction", "known_error": "Seven anion vacancies' levels were 0.5 eV from measured ones on average."}, "notes": ["In such a compound of Bi, HSE06's gap may be too wide as well as too narrow, and the levels' depths err with it.", "The remaining notes are on the crystal's structure and ground state.", "With spin–orbit coupling a gap in r²SCAN is usually too narrow, so it needn't be nearer the real one than the gap without."], "caution": "Some of these results are doubtful; see the notes after them.", "structure": {"cell": {"a": 6.486, "b": 6.966, "c": 8.172, "beta": 126.43}, "sites": [["Bi", "4e", 0.1979, 0.1429, 0.2858], ["P", "4e", 0.315, 0.6623, 0.2018], ["O", "4e", 0.1418, 0.6577, 0.6233], ["O", "4e", 0.1814, 0.5067, 0.2393], ["O", "4e", 0.3542, 0.6014, 0.0376], ["O", "4e", 0.4072, 0.2042, 0.1155]], "relaxed_in": "r²SCAN", "starting_structure": "a calculated one from the Materials Project"}, "values": {"host_band_gap_eV": 5.33, "stable_charges": [2, 0], "further_charges_may_be_stable": true, "transition_levels": [{"charges": "+2/0", "above_valence_band_eV": 3.32, "below_conduction_band_eV": 2.01}]}, "ground_state": {"method": "r²SCAN", "program": "our DFT code", "energy_above_hull_meV_per_atom": 0, "magnetic_order": "none"}, "notes_on_the_results": {"notes": ["Charges from +2 to 0 were calculated, in a supercell of 72 atoms whose images lie 9.5 Å apart. There, at one mean-value k-point, away from Γ, VASP relaxed eight defect structures with PBEsol, and then, with r²SCAN, the best at each charge that the defect held. A relaxation stops, often at its first step in the second functional, once it is predicted to gain under 4 meV more in the first or 8 meV in the second, and that gain is counted. One that runs out of steps may have up to 50 meV left. The size correction (after Kumagai and Oba) uses a static permittivity of 21 to 72 by axis. Of three sites it is on the one that is lowest at a charge of +2, by 0.25 and 1.48 eV in PBEsol. Its other charges were started only there, and on another site its levels may differ. Of the four sites that O has, only three were calculated.", "VASP then ran HSE06 on three of the defect's structures and on the perfect cell, with the atoms held. Those are the states that were stable in r²SCAN or might become so, and the hybrid hasn't tested any other charge. The valence-band top is the perfect cell's highest level, moved by r²SCAN's step from its k-point to the true top, and the gap of 5.3 eV is HSE06's by our DFT code. These values leave out spin–orbit coupling, which narrows the ground state's gap by 0.70 eV.", "As the Fermi level rises through the gap, the defect's charge goes from +2 to 0. (+2/0) lies 3.32 eV above the valence-band top and 2.01 eV below the conduction-band bottom. It takes more than one electron at once (negative U), and there the charge +1 lies 0.64 eV higher. No negative state was found to be stable in the gap.", "Counting from the valence-band top, the study from r²SCAN's energies, in the same gap, has (+2/0) at 3.16 eV.", "At a charge of +2, its nearest P (at first 1.54 Å away) moves about 0.9 Å outwards. At a charge of 0, its nearest P (at first 1.54 Å away) moves about 0.15 Å inwards.", "No run was made at a negative charge, since the search stops where PBEsol shows no level of the defect's own for more electrons, so such a state isn't ruled out.", "The remaining notes are on the crystal's structure and ground state.", "Without spin–orbit coupling, a wide gap in r²SCAN of an oxide of Bi is typically within about 10% of the measured edge of absorption."]}, "run_times": {"this_property": ["Our DFT code, r²SCAN single point (24 atoms, 36 k-points): 11 s on 4 vCPUs (AMD EPYC).", "Our DFT code, HSE06 single point with band energies (24 atoms, 3×3×3 k-mesh, bands at 4 k-points): 81 s on 16 vCPUs (Intel Xeon).", "Our DFT code, r²SCAN single point with band energies (24 atoms, 72 k-points, bands at 4 k-points): 9 s on 16 vCPUs (Intel Xeon).", "Our DFT code, r²SCAN DFPT Γ-point phonons, permittivity and Born charges with their ground state (24 atoms, 36 k-points, further k-points of its own for the field's response): 58 s on 16 vCPUs (AMD EPYC).", "pydefect, finite-size charge corrections, 10 runs: 2 to 3 s each on 4 vCPUs, summing to 26 s.", "Its runs, timed or not, include those on the perfect crystal, and the semilocal search for the defect's structures."]}}